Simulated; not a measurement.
{"formula": "Pd2Pt4In2B", "space_group": "I4/mmm", "property": "orbital make-up of the electronic states", "method": {"name": "r²SCAN, with Löwdin's projections of the states", "program": "our DFT code", "known_error": "In our tests on 61 crystals, our DFT code and VASP agreed within 0.05 eV on a centre and 1 point on a share nine times in ten, but another choice of orbitals often changes a share by 10 to 60% of itself, and typically moves a centre by 0.1 eV, or by 0.3 for an early metal's d and 0.7 for a metal's p."}, "notes": ["Our DFT code projects the states on free atoms' orbitals, made orthogonal by Löwdin's method, and our own script averages over energy, so counts and shares are approximate.", "A shell's centre is the mean energy of the middle 80% of its filled states, over all its element's atoms, and its marks are the means around their 10% and 90% points. Its count includes its share of the bonds, so a formally empty shell has one too.", "Energies are from the Fermi level, and states are counted down to −12 eV, or −17 for In 5s, In 5p and B 2p. A shell may have gaps between its marks, so its centre is a mean and needn't be a level. Weight in a distant band can pull a mark far out, and the centre too.", "Densities of states are of both spins, and are converged to about 5%, except beside narrow peaks and in dips. Those at the Fermi level are averaged over about 0.1 eV, so beside a steep edge they take in its tail.", "The rest of the states lies in shells that aren't named, such as most elements' outer s, or in no orbital, as between the atoms. Most metals' empty p shells aren't projected on, so their neighbours' counts and shares take in part of that weight.", "These states are calculated without spin–orbit coupling, which would split In 5p and Pt 5d."], "structure": {"cell": {"a": 5.742, "c": 8.378}, "sites": [["Pd", "4e", 0, 0, 0.2555], ["Pt", "8h", 0.2556, 0.2556, 0], ["In", "4d", 0, 0.5, 0.25], ["B", "2a", 0, 0, 0]], "relaxed_in": "r²SCAN", "starting_structure": "a calculated one from the Alexandria database"}, "values": {"filled_shells": {"Pd 4d": {"electrons_per_atom": 9.3, "centre_eV": -3.42, "lower_mark_eV": -5.8, "upper_mark_eV": -1.6}, "Pt 5d": {"electrons_per_atom": 9.0, "centre_eV": -3.8, "lower_mark_eV": -6.3, "upper_mark_eV": -1.7}, "In 5s": {"electrons_per_atom": 1.1, "centre_eV": -6.77, "lower_mark_eV": -8.8, "upper_mark_eV": -1.5}, "In 5p": {"electrons_per_atom": 2.0, "centre_eV": -4.65, "lower_mark_eV": -7.8, "upper_mark_eV": -1.5}, "B 2p": {"electrons_per_atom": 2.4, "centre_eV": -6.13, "lower_mark_eV": -8.1, "upper_mark_eV": -2.3}}, "states_at_the_fermi_level_per_eV_per_atom": 0.28, "mean_states_per_eV_per_atom_in_ranges_from_the_fermi_level": {"−1.5 to 0 eV": 0.43, "−0.3 to 0 eV": 0.23, "0 to 0.3 eV": 0.36, "0 to 1.5 eV": 0.34}, "shares_at_the_fermi_level_percent": {"Pt 5d": 33, "Pd 4d": 24, "In 5p": 23, "B 2p": 6, "In 5s": 2, "the rest": 12}, "states_at_the_fermi_level_per_eV_per_atom_of_its_element": {"Pd 4d": 0.3, "Pt 5d": 0.21, "In 5s": 0.03, "In 5p": 0.3, "B 2p": 0.15}}, "ground_state": {"method": "r²SCAN", "program": "our DFT code", "energy_above_hull_meV_per_atom": 0, "magnetic_order": "none"}, "notes_on_the_results": {"notes": ["Within 1.5 eV of the Fermi level the density of states, per eV and atom and averaged over about 0.1 eV, is highest (0.92) at −1.25 eV. Within 1.5 eV of the Fermi level it is lowest (0.12) at −0.55 eV."]}, "run_times": {"this_property": ["Our DFT code, r²SCAN single point with density of states (9 atoms, 9×9×9 k-mesh, 16×16×16 k-mesh for the density of states): 25 s on 16 vCPUs (AMD EPYC)."]}}